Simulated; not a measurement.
{"series": "A molecule breaks one of a surface atom's bonds (the etchant: X₂; the proton's relay: none; the surface: Si₀.₅Ge₀.₅(100)-(2×1), with one X on each dimer atom; the site: atom 54, (*Ge)(*Si)GeX₂; the bond: to *Ge (a back bond); the atom's end groups: X₂; the atom's bonds to the solid: 2; the earlier steps: 1 × X₂)", "what_changes": "the halogen X", "about": "These values are gathered from the members' own records, and the series may have further members that aren't given here. A pair of members is compared in the methods that have both. The methods disagree on it if two put it in opposite orders, each by more than any stated margin, and it's otherwise too close to tell if one is within that margin. Signs are counted likewise. A percentage is null where the mean size is within the margin. Agreement between methods doesn't show that they're right.", "quantities": [{"quantity": "the reaction energy, in eV", "methods_and_checks": [{"for": ["F"], "about": "Plane-wave PAW DFT on slabs in VASP 6.6.1, with no zero-point terms. A learned potential proposed the structures, r²SCAN+rVV10 converged them, and any other method is a single point on those. Where 17 saddles from the same search were set against experiments, mostly for small molecules on silicon and metals, r²SCAN+rVV10's energy from the gas was off by 0.38 eV on average (70% of their mean size), and too low in 16. Against seven measured activation energies of eliminations from silanes, halodisilanes and germanes in the gas, r²SCAN+rVV10 with zero-point terms was off by 0.18 eV on average (8%), and missed our mark on the changes between like reactions (0.28 eV off, or about 100% of their mean size). On those molecules ωB97M-V (7%) and CCSD(T) (5%) met our marks. The highest step of one atom's removal didn't predict the measured activation energies of eight whole etches of Si and SiO₂, and missed our mark. Three of those, all by halogens or their atoms, had a stage for which no path to a stable product was found, and the other five were off by 0.8 eV on average (about 80%). These checks, and any counts of repeated searches, are from calculations in our DFT code, another code. The quickest 26 of 28 steps that were searched afresh in both codes had the same sort of outcome, though in one a search found only a part of the path. Their r²SCAN+rVV10 barriers and other energies differed by a mean 0.018 eV (under 2%), and by at most 0.05 eV but for two reaction energies (0.13 and 0.28 eV), whose searches probably found different products. The other 2 weren't compared. RPBE has no dispersion term, so can put a state that dispersion binds, as it does a large adsorbed molecule, far too high. The methods' agreement is therefore also counted without it."}, {"for": ["Cl"], "about": "Plane-wave PAW DFT on slabs in VASP 6.6.1, with no zero-point terms. A learned potential proposed the structures, r²SCAN+rVV10 converged them, and any other method is a single point on those. Where 17 saddles from the same search were set against experiments, mostly for small molecules on silicon and metals, r²SCAN+rVV10's energy from the gas was off by 0.38 eV on average (70% of their mean size), and too low in 16. Against seven measured activation energies of eliminations from silanes, halodisilanes and germanes in the gas, r²SCAN+rVV10 with zero-point terms was off by 0.18 eV on average (8%), and missed our mark on the changes between like reactions (0.28 eV off, or about 100% of their mean size). On those molecules ωB97M-V (7%) and CCSD(T) (5%) met our marks. The highest step of one atom's removal didn't predict the measured activation energies of eight whole etches of Si and SiO₂, and missed our mark. Three of those, all by halogens or their atoms, had a stage for which no path to a stable product was found, and the other five were off by 0.8 eV on average (about 80%). These checks, and any counts of repeated searches, are from calculations in our DFT code, another code. The quickest 26 of 28 steps that were searched afresh in both codes had the same sort of outcome, though in one a search found only a part of the path. Their r²SCAN+rVV10 barriers and other energies differed by a mean 0.018 eV (under 2%), and by at most 0.05 eV but for two reaction energies (0.13 and 0.28 eV), whose searches probably found different products. The other 2 weren't compared. RPBE has no dispersion term, so can put a state that dispersion binds, as it does a large adsorbed molecule, far too high. The methods' agreement is therefore also counted without it. A value “on a cluster” is a hybrid's on the slab, corrected to the named method on a cluster that is cut from it, and so isn't independent of that hybrid's."}], "members": [{"member": "F", "note": "Its own record lists a doubt. A search for the etchant's first reaction there has a record of its own. It's to the lowest product found. The first search's product gives -6.02 eV in r²SCAN+rVV10. In the lowest product one of the etchant's atoms bridges two others.", "r²SCAN+rVV10": -6.18, "HSE06-D3(BJ)": -5.84, "rev-vdW-DF2": -5.77, "RPBE": -5.13}, {"member": "Cl", "note": "Its own record lists a doubt. Its layer is crowded, and the value includes that strain or its relief.", "r²SCAN+rVV10": -1.93, "HSE06-D3(BJ)": -1.76, "rev-vdW-DF2": -1.68, "RPBE": -0.56, "ωB97M-V on a cluster": -1.87}], "agreement": {"margin": 0.03, "all methods but RPBE and ωB97M-V on a cluster": {"on_each_member's_sign": {"agree": 2, "disagree": 0}, "on_each_pair's_order": {"agree": 1, "disagree": 0}}, "all methods": {"on_each_member's_sign": {"agree": 2, "disagree": 0}, "on_each_pair's_order": {"agree": 1, "disagree": 0}}, "HSE06-D3(BJ) against r²SCAN+rVV10": {"on_each_member's_sign": {"agree": 2, "disagree": 0}, "on_each_pair's_order": {"agree": 1, "disagree": 0}, "mean_difference": 0.255, "mean_absolute_difference_as_percent_of_the_mean_size": 6.3, "mean_absolute_difference_in_changes_between_members_as_percent_of_their_mean_size": 4.0}, "rev-vdW-DF2 against r²SCAN+rVV10": {"on_each_member's_sign": {"agree": 2, "disagree": 0}, "on_each_pair's_order": {"agree": 1, "disagree": 0}, "mean_difference": 0.33, "mean_absolute_difference_as_percent_of_the_mean_size": 8.1, "mean_absolute_difference_in_changes_between_members_as_percent_of_their_mean_size": 3.8}, "RPBE against r²SCAN+rVV10": {"on_each_member's_sign": {"agree": 2, "disagree": 0}, "on_each_pair's_order": {"agree": 1, "disagree": 0}, "mean_difference": 1.21, "mean_absolute_difference_as_percent_of_the_mean_size": 29.8, "mean_absolute_difference_in_changes_between_members_as_percent_of_their_mean_size": 7.5}}}]}